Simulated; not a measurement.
{"formula": "YPt7Sb2P2", "space_group": "I4/mmm", "property": "relaxed structure and formation energy", "method": {"name": "r²SCAN", "program": "our DFT code", "known_error": "On compounds other than oxides and halides in our tests, it missed measured formation enthalpies by 0.06 eV per atom and volumes by 1.6% on average. Its competing phases and elements may have used any of our builds. Put on one zero, their energies agreed within 0.13 meV per atom in nine of ten, but about one magnetic run in fifty ended in another state."}, "notes": ["A learned potential took the relaxation's first steps, and DFT finished it. No distortion of lower symmetry was looked for, except any that an order of spins or orbitals brings, so the crystal may be unstable against one.", "The values with spin–orbit coupling rest on a further run, with no atom moved. All the others leave it out. In our tests on six compounds, our DFT code and VASP differed by 0.01 eV per atom on average in the coupling's effect on the formation energy.", "The hull is built from a list of measured and predicted phases of these elements, in the same method. Most of those were relaxed by a learned potential and then loosely by DFT, which in a few left the potential's cell as it was.", "In our tests the cohesive energies of 22 transition metals missed by 0.4 eV per atom on average, and a compound carries its elements' errors in proportion.", "The states at the Fermi level are averaged over about 0.1 eV.", "A label such as Pt1 counts that element's sites, in the structure's order.", "Our list of phases has no other structure of this formula, so none was compared."], "values": {"formation_energy_eV_per_atom": -0.739, "energy_above_hull_meV_per_atom": 8, "cohesive_energy_eV_per_atom": 5.38, "band_gap_eV": 0.0, "states_at_fermi_level_per_eV_per_atom": 0.31, "unenhanced_sommerfeld_coefficient_mJ_per_K2_per_mol_of_atoms": 0.73, "density_g_per_cm3": 12.8, "volume_Å3_per_atom": 19.03, "magnetic_order": "none", "formation_energy_with_spin_orbit_eV_per_atom": -0.704, "band_gap_with_spin_orbit_eV": 0.0, "states_at_fermi_level_with_spin_orbit_per_eV_per_atom": 0.3, "dimensions_of_bonding": 3, "is_polar": false, "nearest_neighbours_Å": {"Pt–P": 2.3, "Pt–Sb": 2.69, "Y–Pt": 2.79}, "neighbours": {"Y": "12 Pt (4 at 2.79 and 8 at 2.95 Å) [cuboctahedron]", "Pt1": "4 Y at 2.79 Å and 8 Pt at 2.95 Å [cuboctahedron]", "Pt2": "1 P at 2.30 Å and 5 Sb (1 at 2.69 and 4 at 2.82 Å)", "Pt3": "2 P at 2.36 Å (113° apart), 6 Pt (4 at 2.79 and 2 at 2.95 Å) and 2 Y at 2.95 Å", "Sb": "5 Pt (1 at 2.69 and 4 at 2.82 Å) [square pyramid]", "P": "5 Pt (1 at 2.30 and 4 at 2.36 Å)"}, "shortest_distances_of_other_pairs_Å": {"Sb–Sb": 3.6, "Y–Y": 3.94}, "lowest_mixture_of_other_formulas": [{"formula": "YPt5P", "space_group": "P4/mmm", "share_of_atoms": 0.467, "formation_energy_eV_per_atom": -0.867, "structure_is_from": "our own calculations"}, {"formula": "PtSb2", "space_group": "Pa-3", "share_of_atoms": 0.25, "formation_energy_eV_per_atom": -0.53, "structure_is_from": "the Materials Project"}, {"formula": "YPt8P2", "space_group": "C2/m", "share_of_atoms": 0.183, "formation_energy_eV_per_atom": -0.711, "structure_is_by_analogy": true}, {"formula": "PtP2", "space_group": "Pa-3", "share_of_atoms": 0.1, "formation_energy_eV_per_atom": -0.794, "structure_is_from": "the Materials Project"}], "energy_above_that_mixture_meV_per_atom": 8}, "structure": {"cell": {"a": 3.94, "c": 29.411}, "sites": [["Y", "2a", 0, 0, 0], ["Pt", "2b", 0, 0, 0.5], ["Pt", "4e", 0, 0, 0.3028], ["Pt", "8g", 0, 0.5, 0.0748], ["Sb", "4e", 0, 0, 0.2113], ["P", "4e", 0, 0, 0.381]], "relaxed_in": "r²SCAN", "before_relaxation": {"source": "a calculated one from the Alexandria database", "space_group": "I4/mmm", "cell": {"a": 3.974, "c": 29.571}, "sites": [["Y", "2a", 0, 0, 0], ["Pt", "2b", 0, 0, 0.5], ["Pt", "4e", 0, 0, 0.303], ["Pt", "8g", 0, 0.5, 0.0748], ["Sb", "4e", 0, 0, 0.2114], ["P", "4e", 0, 0, 0.381]]}}, "notes_on_the_results": {"notes": ["The formation energy is relative to hcp Y (ferromagnetic in r²SCAN, unlike the real metal; the moments lower that metal by about 40 meV per Y atom), fcc Pt, rhombohedral Sb and black P (measured enthalpies usually start from red P or else from white P, which lies higher).", "No lower state came from starting with parallel spins."]}, "run_times": {"relaxation_and_ground_state": ["The learned potential PET-MAD, first guess at the structure, which DFT may not use (12 atoms): 12 s on 4 vCPUs (AMD EPYC).", "Our DFT code, r²SCAN single point, 5 runs (12 atoms): from 12 s (243 k-points, light settings) to 24 s (243 k-points, spin-polarised, light settings) on 4 vCPUs (AMD EPYC), summing to 94 s.", "Our DFT code, r²SCAN relaxation (12 atoms, 200 k-points, 5 steps): 11 s on 16 vCPUs (AMD EPYC).", "Our DFT code, r²SCAN single point with band energies (12 atoms, 200 k-points, bands at 119 k-points): 12 s on 16 vCPUs (AMD EPYC).", "Our DFT code, r²SCAN single point with density of states (12 atoms, 81 k-points, 648-point k-mesh for the density of states): 26 s on 4 vCPUs (AMD EPYC).", "Our DFT code, r²SCAN+SOC single point with density of states (12 atoms, 81 k-points, 648-point k-mesh for the density of states): 31 s on 16 vCPUs (AMD EPYC).", "Together these used 23 vCPU-minutes."]}}